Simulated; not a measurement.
{"material": "amorphous P₀.₈La₀.₂O₂.₃ on GaN", "family": "amorphous insulators on GaN and silicon carbide", "design": {"channel": "GaN", "host": "P", "guest": "La", "share": 0.2, "nitrogen": 0}, "what": "one periodic stack of amorphous P₀.₈La₀.₂O₂.₃ and GaN(0001), with two interfaces", "formula": "Ga120La7H18N120O87P27", "method": "Quenched from the melt with the learned potential PET-MAD, and partly relaxed in r²SCAN with the channel's inner planes held. The barriers use this stack's line-up, HSE06 edges for the channel, and dielectric-dependent PBE0 edges for the vibrating glass. The channel is two mirrored halves, whose backs are capped with hydrogen and face each other across a gap.", "check_against_measurements": {"summary": "Barriers for holes were compared with 18 photoemission values from three groups, mostly of simple oxides on GaN. A change of insulator within one group's values was 0.63 eV off, against 1.03 eV for predicting no change, but among the metal oxides alone it was hardly better than predicting no change. Barriers for electrons failed the same check (1.6 eV off, no better than no change), and oxynitrides, the interface's own dipole and the other properties are unchecked.", "properties": {"barrier for holes": {"bar": "missed, with an error in a change of 0.63 eV, where 0.5 was allowed and predicting no change gives 1.03", "least_change_taken_as_resolved": "0.65 eV"}}, "failed": {"barrier for electrons": "an error in a change of 1.63 eV, against a bar of 0.50 and 1.60 for predicting no change"}}, "known_limit": "Against 12 measured cases on GaN and SiC, ten of this method's conduction edges were within about 0.8 eV, as often high as low. MgO's was about 3 eV too low, and that of an oxide of Al and Ti 1.5 eV too high. So a change in the barrier for electrons between insulators was no better than predicting none.", "caveats": ["By our own rule, a cell is partly crystallised if its cations' strongest Bragg peak is over half a perfect crystal's. Glassy ones have 0.15 to 0.4 of it, and some lie between.", "The hybrid's gaps of these glasses can miss those of real films by about 2 eV either way. Silica's is 9.9 eV against a measured 8.9 (Afanas'ev and Stesmans, 2000), and MgO's barriers on GaN are 2.3 eV for holes and 0.1 for electrons, against a measured 1.2 and 2.8 (Supardan and colleagues, 2019)."], "quench_ps": 13.8, "partly_crystallised": false, "strongest_bragg_peak_of_the_cations": 0.17, "barriers_ev": {"electrons": 5.956, "holes": -0.077}, "r2scan_gap_at_one_k_point_ev": 0.091, "largest_force_left_ev_angstrom": 0.208, "structure_from_learned_potential": {"lattice_angstrom": [[9.567, 5.524, 0.0], [-9.567, 5.524, 0.0], [0.0, 0.0, 50.409]], "sites_fractional": [["Ga", 0.0003, 0.4969, 0.5559], ["Ga", 0.1729, 0.8309, 0.5556], ["Ga", 0.0009, 0.999, 0.5555], ["Ga", 0.1708, 0.3344, 0.5563], ["Ga", 0.3334, 0.6626, 0.5569], ["Ga", 0.3305, 0.1631, 0.5552], ["Ga", 0.5014, 0.4988, 0.5558], ["Ga", 0.6713, 0.8347, 0.5572], ["Ga", 0.5019, 0.0003, 0.5563], ["Ga", 0.6656, 0.3269, 0.5566], ["Ga", 0.8438, 0.6669, 0.5574], ["Ga", 0.8369, 0.1616, 0.5562], ["N", 0.1675, 0.6617, 0.5434], ["N", 0.3366, 0.0001, 0.5433], ["N", 0.1662, 0.1668, 0.5436], ["N", 0.3363, 0.4995, 0.5427], ["N", 0.501, 0.8316, 0.5455], ["N", 0.5002, 0.3305, 0.5446], ["N", 0.6732, 0.6663, 0.5459], ["N", 0.8343, 0.9965, 0.5424], ["N", 0.6709, 0.1644, 0.544], ["N", 0.8309, 0.4951, 0.5444], ["N", 0.007, 0.8344, 0.5441], ["N", 0.002, 0.3311, 0.5446], ["Ga", 0.167, 0.6658, 0.5048], ["Ga", 0.3338, 0.9999, 0.5046], ["Ga", 0.1662, 0.1669, 0.5048], ["Ga", 0.3334, 0.5, 0.5046], ["Ga", 0.5001, 0.8329, 0.5056], ["Ga", 0.5001, 0.333, 0.5051], ["Ga", 0.668, 0.6671, 0.5057], ["Ga", 0.8332, 0.9996, 0.5044], ["Ga", 0.6676, 0.1664, 0.505], ["Ga", 0.8328, 0.4993, 0.5052], ["Ga", 0.001, 0.8336, 0.505], ["Ga", 0.0003, 0.3329, 0.5052], ["N", 0.0, 0.5, 0.4924], ["N", 0.1667, 0.8333, 0.4924], ["N", 0.0, 0.0, 0.4924], ["N", 0.1667, 0.3333, 0.4924], ["N", 0.3333, 0.6667, 0.4924], ["N", 0.3333, 0.1667, 0.4924], ["N", 0.5, 0.5, 0.4924], ["N", 0.6667, 0.8333, 0.4924], ["N", 0.5, 0.0, 0.4924], ["N", 0.6667, 0.3333, 0.4924], ["N", 0.8333, 0.6667, 0.4924], ["N", 0.8333, 0.1667, 0.4924], ["Ga", 0.0, 0.5, 0.4536], ["Ga", 0.1667, 0.8333, 0.4536], ["Ga", 0.0, 0.0, 0.4536], ["Ga", 0.1667, 0.3333, 0.4536], ["Ga", 0.3333, 0.6667, 0.4536], ["Ga", 0.3333, 0.1667, 0.4536], ["Ga", 0.5, 0.5, 0.4536], ["Ga", 0.6667, 0.8333, 0.4536], ["Ga", 0.5, 0.0, 0.4536], ["Ga", 0.6667, 0.3333, 0.4536], ["Ga", 0.8333, 0.6667, 0.4536], ["Ga", 0.8333, 0.1667, 0.4536], ["N", 0.1667, 0.6667, 0.4409], ["N", 0.3333, 1.0, 0.4409], ["N", 0.1667, 0.1667, 0.4409], ["N", 0.3333, 0.5, 0.4409], ["N", 0.5, 0.8333, 0.4409], ["N", 0.5, 0.3333, 0.4409], ["N", 0.6667, 0.6667, 0.4409], ["N", 0.8333, 1.0, 0.4409], ["N", 0.6667, 0.1667, 0.4409], ["N", 0.8333, 0.5, 0.4409], ["N", 0.0, 0.8333, 0.4409], ["N", 1.0, 0.3333, 0.4409], ["Ga", 0.1667, 0.6667, 0.402], ["Ga", 0.3333, 1.0, 0.402], ["Ga", 0.1667, 0.1667, 0.402], ["Ga", 0.3333, 0.5, 0.402], ["Ga", 0.5, 0.8333, 0.402], ["Ga", 0.5, 0.3333, 0.402], ["Ga", 0.6667, 0.6667, 0.402], ["Ga", 0.8333, 1.0, 0.402], ["Ga", 0.6667, 0.1667, 0.402], ["Ga", 0.8333, 0.5, 0.402], ["Ga", 0.0, 0.8333, 0.402], ["Ga", 1.0, 0.3333, 0.402], ["N", 0.0, 0.5, 0.3893], ["N", 0.1667, 0.8333, 0.3893], ["N", 0.0, 0.0, 0.3893], ["N", 0.1667, 0.3333, 0.3893], ["N", 0.3333, 0.6667, 0.3893], ["N", 0.3333, 0.1667, 0.3893], ["N", 0.5, 0.5, 0.3893], ["N", 0.6667, 0.8333, 0.3893], ["N", 0.5, 0.0, 0.3893], ["N", 0.6667, 0.3333, 0.3893], ["N", 0.8333, 0.6667, 0.3893], ["N", 0.8333, 0.1667, 0.3893], ["Ga", 0.0, 0.5, 0.3505], ["Ga", 0.1667, 0.8333, 0.3505], ["Ga", 0.0, 0.0, 0.3505], ["Ga", 0.1667, 0.3333, 0.3505], ["Ga", 0.3333, 0.6667, 0.3505], ["Ga", 0.3333, 0.1667, 0.3505], ["Ga", 0.5, 0.5, 0.3505], ["Ga", 0.6667, 0.8333, 0.3505], ["Ga", 0.5, 0.0, 0.3505], ["Ga", 0.6667, 0.3333, 0.3505], ["Ga", 0.8333, 0.6667, 0.3505], ["Ga", 0.8333, 0.1667, 0.3505], ["N", 0.1667, 0.6667, 0.3378], ["N", 0.3333, 1.0, 0.3378], ["N", 0.1667, 0.1667, 0.3378], ["N", 0.3333, 0.5, 0.3378], ["N", 0.5, 0.8333, 0.3378], ["N", 0.5, 0.3333, 0.3378], ["N", 0.6667, 0.6667, 0.3378], ["N", 0.8333, 1.0, 0.3378], ["N", 0.6667, 0.1667, 0.3378], ["N", 0.8333, 0.5, 0.3378], ["N", 0.0, 0.8333, 0.3378], ["N", 1.0, 0.3333, 0.3378], ["H", 0.3333, 1.0, 0.3176], ["H", 0.1667, 0.1667, 0.3176], ["H", 0.3333, 0.5, 0.3176], ["H", 0.5, 0.8333, 0.3176], ["H", 0.6667, 0.6667, 0.3176], ["H", 0.6667, 0.1667, 0.3176], ["H", 0.8333, 0.5, 0.3176], ["H", 0.0, 0.8333, 0.3176], ["H", 1.0, 0.3333, 0.3176], ["Ga", 0.0032, 0.497, 0.0008], ["Ga", 0.1668, 0.8345, 0.0011], ["Ga", 0.0027, 0.0028, 0.0015], ["Ga", 0.1662, 0.3342, 0.0029], ["Ga", 0.3336, 0.672, 0.9983], ["Ga", 0.3339, 0.1704, 0.0038], ["Ga", 0.5013, 0.5061, 0.0017], ["Ga", 0.6777, 0.8317, 0.9986], ["Ga", 0.4983, 0.9966, 0.999], ["Ga", 0.6594, 0.3301, 0.9999], ["Ga", 0.8334, 0.6645, 0.0007], ["Ga", 0.8359, 0.1689, 0.0012], ["N", 0.1657, 0.6664, 0.013], ["N", 0.3355, 0.0037, 0.0132], ["N", 0.1685, 0.1699, 0.0146], ["N", 0.3312, 0.5041, 0.0121], ["N", 0.5077, 0.833, 0.0111], ["N", 0.4998, 0.3384, 0.0136], ["N", 0.6696, 0.6667, 0.0138], ["N", 0.8358, 0.0026, 0.0126], ["N", 0.6647, 0.1653, 0.0113], ["N", 0.8321, 0.4944, 0.0112], ["N", 0.9996, 0.8338, 0.0125], ["N", 0.0008, 0.3322, 0.0145], ["Ga", 0.167, 0.6664, 0.0516], ["Ga", 0.3339, 0.9999, 0.052], ["Ga", 0.1666, 0.167, 0.0529], ["Ga", 0.3332, 0.5015, 0.0516], ["Ga", 0.5015, 0.833, 0.0506], ["Ga", 0.5007, 0.3347, 0.0524], ["Ga", 0.6674, 0.6676, 0.052], ["Ga", 0.8331, 0.9999, 0.0516], ["Ga", 0.666, 0.166, 0.0511], ["Ga", 0.8333, 0.4992, 0.0512], ["Ga", 0.0001, 0.8332, 0.0516], ["Ga", 0.9999, 0.3332, 0.0526], ["N", 0.0, 0.5, 0.0642], ["N", 0.1667, 0.8333, 0.0642], ["N", 0.0, 0.0, 0.0642], ["N", 0.1667, 0.3333, 0.0642], ["N", 0.3333, 0.6667, 0.0642], ["N", 0.3333, 0.1667, 0.0642], ["N", 0.5, 0.5, 0.0642], ["N", 0.6667, 0.8333, 0.0642], ["N", 0.5, 0.0, 0.0642], ["N", 0.6667, 0.3333, 0.0642], ["N", 0.8333, 0.6667, 0.0642], ["N", 0.8333, 0.1667, 0.0642], ["Ga", 0.0, 0.5, 0.103], ["Ga", 0.1667, 0.8333, 0.103], ["Ga", 0.0, 0.0, 0.103], ["Ga", 0.1667, 0.3333, 0.103], ["Ga", 0.3333, 0.6667, 0.103], ["Ga", 0.3333, 0.1667, 0.103], ["Ga", 0.5, 0.5, 0.103], ["Ga", 0.6667, 0.8333, 0.103], ["Ga", 0.5, 0.0, 0.103], ["Ga", 0.6667, 0.3333, 0.103], ["Ga", 0.8333, 0.6667, 0.103], ["Ga", 0.8333, 0.1667, 0.103], ["N", 0.1667, 0.6667, 0.1157], ["N", 0.3333, 1.0, 0.1157], ["N", 0.1667, 0.1667, 0.1157], ["N", 0.3333, 0.5, 0.1157], ["N", 0.5, 0.8333, 0.1157], ["N", 0.5, 0.3333, 0.1157], ["N", 0.6667, 0.6667, 0.1157], ["N", 0.8333, 1.0, 0.1157], ["N", 0.6667, 0.1667, 0.1157], ["N", 0.8333, 0.5, 0.1157], ["N", 0.0, 0.8333, 0.1157], ["N", 1.0, 0.3333, 0.1157], ["Ga", 0.1667, 0.6667, 0.1546], ["Ga", 0.3333, 1.0, 0.1546], ["Ga", 0.1667, 0.1667, 0.1546], ["Ga", 0.3333, 0.5, 0.1546], ["Ga", 0.5, 0.8333, 0.1546], ["Ga", 0.5, 0.3333, 0.1546], ["Ga", 0.6667, 0.6667, 0.1546], ["Ga", 0.8333, 1.0, 0.1546], ["Ga", 0.6667, 0.1667, 0.1546], ["Ga", 0.8333, 0.5, 0.1546], ["Ga", 0.0, 0.8333, 0.1546], ["Ga", 1.0, 0.3333, 0.1546], ["N", 0.0, 0.5, 0.1673], ["N", 0.1667, 0.8333, 0.1673], ["N", 0.0, 0.0, 0.1673], ["N", 0.1667, 0.3333, 0.1673], ["N", 0.3333, 0.6667, 0.1673], ["N", 0.3333, 0.1667, 0.1673], ["N", 0.5, 0.5, 0.1673], ["N", 0.6667, 0.8333, 0.1673], ["N", 0.5, 0.0, 0.1673], ["N", 0.6667, 0.3333, 0.1673], ["N", 0.8333, 0.6667, 0.1673], ["N", 0.8333, 0.1667, 0.1673], ["Ga", 0.0, 0.5, 0.2061], ["Ga", 0.1667, 0.8333, 0.2061], ["Ga", 0.0, 0.0, 0.2061], ["Ga", 0.1667, 0.3333, 0.2061], ["Ga", 0.3333, 0.6667, 0.2061], ["Ga", 0.3333, 0.1667, 0.2061], ["Ga", 0.5, 0.5, 0.2061], ["Ga", 0.6667, 0.8333, 0.2061], ["Ga", 0.5, 0.0, 0.2061], ["Ga", 0.6667, 0.3333, 0.2061], ["Ga", 0.8333, 0.6667, 0.2061], ["Ga", 0.8333, 0.1667, 0.2061], ["N", 0.1667, 0.6667, 0.2188], ["N", 0.3333, 1.0, 0.2188], ["N", 0.1667, 0.1667, 0.2188], ["N", 0.3333, 0.5, 0.2188], ["N", 0.5, 0.8333, 0.2188], ["N", 0.5, 0.3333, 0.2188], ["N", 0.6667, 0.6667, 0.2188], ["N", 0.8333, 1.0, 0.2188], ["N", 0.6667, 0.1667, 0.2188], ["N", 0.8333, 0.5, 0.2188], ["N", 0.0, 0.8333, 0.2188], ["N", 1.0, 0.3333, 0.2188], ["H", 0.3333, 1.0, 0.239], ["H", 0.1667, 0.1667, 0.239], ["H", 0.3333, 0.5, 0.239], ["H", 0.5, 0.8333, 0.239], ["H", 0.6667, 0.6667, 0.239], ["H", 0.6667, 0.1667, 0.239], ["H", 0.8333, 0.5, 0.239], ["H", 0.0, 0.8333, 0.239], ["H", 1.0, 0.3333, 0.239], ["O", 0.5611, 0.1399, 0.8423], ["O", 0.9929, 0.4999, 0.5926], ["P", 0.4838, 0.6595, 0.7889], ["O", 0.85, 0.832, 0.701], ["O", 0.5543, 0.1711, 0.7766], ["O", 0.0858, 0.6886, 0.6269], ["P", 0.4446, 0.0663, 0.7552], ["O", 0.8216, 0.6511, 0.9645], ["O", 0.7057, 0.8696, 0.5936], ["O", 0.826, 0.0861, 0.6826], ["P", 0.9135, 0.7387, 0.6942], ["O", 0.74, 0.3867, 0.7983], ["O", 0.6685, 0.6594, 0.9289], ["O", 0.5002, 0.5479, 0.9665], ["P", 0.8456, 0.9992, 0.6033], ["P", 0.8571, 0.1715, 0.8208], ["La", 0.703, 0.5888, 0.8091], ["P", 0.5735, 0.1603, 0.6105], ["O", 0.9255, 0.8391, 0.9289], ["O", 0.28, 0.125, 0.5908], ["O", 0.2062, 0.3631, 0.5932], ["O", 0.5075, 0.4005, 0.9299], ["O", 0.3713, 0.3551, 0.724], ["O", 0.7823, 0.0143, 0.8326], ["O", 0.3422, 0.4896, 0.6336], ["O", 0.0382, 0.8296, 0.6765], ["P", 0.9486, 0.5866, 0.6097], ["O", 0.4946, 0.0012, 0.6852], ["P", 0.9877, 0.3238, 0.9502], ["O", 0.8888, 0.2881, 0.7147], ["O", 0.7498, 0.1603, 0.7987], ["O", 0.8849, 0.3311, 0.6682], ["O", 0.0722, 0.0456, 0.9668], ["O", 0.5835, 0.2894, 0.9647], ["P", 0.2334, 0.8163, 0.6192], ["O", 0.5278, 0.794, 0.772], ["O", 0.3209, 0.708, 0.9627], ["O", 0.5447, 0.4599, 0.649], ["O", 0.6587, 0.1574, 0.6333], ["O", 0.0522, 0.8398, 0.8679], ["O", 0.5489, 0.6927, 0.6553], ["P", 0.4201, 0.5098, 0.7127], ["O", 0.5456, 0.6779, 0.8167], ["O", 0.1931, 0.8449, 0.9653], ["P", 0.3412, 0.4927, 0.6025], ["P", 0.5121, 0.5489, 0.9361], ["O", 0.5392, 0.0485, 0.7344], ["O", 0.869, 0.1088, 0.7485], ["O", 0.0475, 0.3769, 0.7548], ["O", 0.8711, 0.197, 0.9649], ["P", 0.1681, 0.1776, 0.9517], ["O", 0.9862, 0.8888, 0.7511], ["O", 0.3235, 0.579, 0.789], ["O", 0.3441, 0.6268, 0.5933], ["P", 0.4816, 0.9246, 0.7111], ["O", 0.9635, 0.1336, 0.8049], ["O", 0.3371, 0.8189, 0.7196], ["O", 0.2095, 0.9438, 0.6269], ["P", 0.9601, 0.7412, 0.7518], ["O", 0.9675, 0.7241, 0.8217], ["O", 0.9151, 0.6806, 0.592], ["O", 0.3604, 0.1348, 0.8685], ["O", 0.5131, 0.0295, 0.5932], ["P", 0.3198, 0.84, 0.9522], ["O", 0.4573, 0.968, 0.9633], ["La", 0.6988, 0.3801, 0.6657], ["P", 0.8831, 0.9747, 0.8155], ["O", 0.2512, 0.1247, 0.7006], ["O", 0.8487, 0.133, 0.5925], ["O", 0.3503, 0.8237, 0.6345], ["O", 0.408, 0.5593, 0.9205], ["O", 0.811, 0.5979, 0.6825], ["O", 0.8117, 0.8629, 0.7958], ["O", 0.3385, 0.9415, 0.7687], ["P", 0.7145, 0.2637, 0.783], ["O", 0.3016, 0.8474, 0.9229], ["O", 0.9829, 0.9582, 0.8345], ["O", 0.5534, 0.5864, 0.7737], ["O", 0.2253, 0.1642, 0.6388], ["O", 0.8094, 0.6483, 0.7618], ["O", 0.0602, 0.7036, 0.7647], ["P", 0.3846, 0.2266, 0.7138], ["O", 0.423, 0.1445, 0.9264], ["O", 0.5731, 0.6026, 0.7158], ["O", 0.7942, 0.7235, 0.8524], ["O", 0.0696, 0.2706, 0.686], ["La", 0.7236, 0.8156, 0.7445], ["O", 0.3808, 0.4766, 0.6813], ["P", 0.9151, 0.2592, 0.7445], ["O", 0.3915, 0.1612, 0.7423], ["La", 0.0424, 0.0462, 0.6747], ["O", 0.4719, 0.4899, 0.5926], ["O", 0.4469, 0.1625, 0.6268], ["O", 0.1751, 0.1642, 0.9229], ["La", 0.6201, 0.9325, 0.6576], ["O", 0.849, 0.9975, 0.6333], ["P", 0.4693, 0.5364, 0.655], ["P", 0.8053, 0.7571, 0.9464], ["O", 0.3291, 0.2278, 0.9644], ["O", 0.7906, 0.289, 0.7565], ["O", 0.5882, 0.8758, 0.7103], ["P", 0.9467, 0.7943, 0.8451], ["O", 0.5208, 0.352, 0.8408], ["O", 0.972, 0.9916, 0.5919], ["O", 0.7619, 0.8423, 0.9653], ["O", 0.9643, 0.698, 0.7206], ["La", 0.2371, 0.6539, 0.7558], ["P", 0.4716, 0.2632, 0.9444], ["P", 0.9219, 0.2457, 0.6861], ["O", 0.3217, 0.5492, 0.7243], ["La", 0.2017, 0.971, 0.9001], ["O", 0.9965, 0.3222, 0.9218], ["P", 0.4827, 0.2097, 0.8497], ["P", 0.2865, 0.1055, 0.6203], ["O", 0.1437, 0.2998, 0.963], ["O", 0.0296, 0.4595, 0.9654], ["O", 0.6394, 0.2934, 0.5936], ["O", 0.8375, 0.5037, 0.629], ["O", 0.9152, 0.2917, 0.838], ["O", 0.2416, 0.8189, 0.5889], ["O", 0.5206, 0.2765, 0.6998]]}, "structure_after_r2scan": {"lattice_angstrom": [[9.567, 5.524, 0.0], [-9.567, 5.524, 0.0], [0.0, 0.0, 50.409]], "sites_fractional": [["Ga", 0.9984, 0.4985, 0.5565], ["Ga", 0.1704, 0.8317, 0.5562], ["Ga", 0.9995, 1.0, 0.5561], ["Ga", 0.1688, 0.3351, 0.5563], ["Ga", 0.3319, 0.6638, 0.5568], ["Ga", 0.329, 0.1633, 0.5555], ["Ga", 0.4985, 0.4988, 0.5565], ["Ga", 0.6702, 0.836, 0.5574], ["Ga", 0.5004, 0.0011, 0.5572], ["Ga", 0.6631, 0.3264, 0.5571], ["Ga", 0.8401, 0.6668, 0.5573], ["Ga", 0.8351, 0.1624, 0.5563], ["N", 0.166, 0.6629, 0.5435], ["N", 0.3351, 1.0, 0.5434], ["N", 0.1648, 0.1675, 0.5435], ["N", 0.3348, 0.5002, 0.5425], ["N", 0.5, 0.8329, 0.5454], ["N", 0.4983, 0.3312, 0.5446], ["N", 0.6702, 0.6664, 0.5458], ["N", 0.8334, 0.9975, 0.5422], ["N", 0.6691, 0.1646, 0.5439], ["N", 0.8285, 0.4949, 0.5442], ["N", 0.0047, 0.835, 0.5441], ["N", 0.0003, 0.3328, 0.5445], ["Ga", 0.1668, 0.6659, 0.5051], ["Ga", 0.3338, 0.9999, 0.505], ["Ga", 0.166, 0.167, 0.5051], ["Ga", 0.3333, 0.5001, 0.5047], ["Ga", 0.5001, 0.8334, 0.5059], ["Ga", 0.4999, 0.3332, 0.5055], ["Ga", 0.6675, 0.667, 0.506], ["Ga", 0.8333, 0.9998, 0.5046], ["Ga", 0.6672, 0.1663, 0.5054], ["Ga", 0.8324, 0.4991, 0.5055], ["Ga", 0.001, 0.834, 0.5054], ["Ga", 0.0001, 0.3333, 0.5055], ["N", 0.0, 0.5, 0.4924], ["N", 0.1667, 0.8333, 0.4924], ["N", 0.0, 0.0, 0.4924], ["N", 0.1667, 0.3333, 0.4924], ["N", 0.3333, 0.6667, 0.4924], ["N", 0.3333, 0.1667, 0.4924], ["N", 0.5, 0.5, 0.4924], ["N", 0.6667, 0.8333, 0.4924], ["N", 0.5, 0.0, 0.4924], ["N", 0.6667, 0.3333, 0.4924], ["N", 0.8333, 0.6667, 0.4924], ["N", 0.8333, 0.1667, 0.4924], ["Ga", 0.0, 0.5, 0.4536], ["Ga", 0.1667, 0.8333, 0.4536], ["Ga", 0.0, 0.0, 0.4536], ["Ga", 0.1667, 0.3333, 0.4536], ["Ga", 0.3333, 0.6667, 0.4536], ["Ga", 0.3333, 0.1667, 0.4536], ["Ga", 0.5, 0.5, 0.4536], ["Ga", 0.6667, 0.8333, 0.4536], ["Ga", 0.5, 0.0, 0.4536], ["Ga", 0.6667, 0.3333, 0.4536], ["Ga", 0.8333, 0.6667, 0.4536], ["Ga", 0.8333, 0.1667, 0.4536], ["N", 0.1667, 0.6667, 0.4409], ["N", 0.3333, 1.0, 0.4409], ["N", 0.1667, 0.1667, 0.4409], ["N", 0.3333, 0.5, 0.4409], ["N", 0.5, 0.8333, 0.4409], ["N", 0.5, 0.3333, 0.4409], ["N", 0.6667, 0.6667, 0.4409], ["N", 0.8333, 1.0, 0.4409], ["N", 0.6667, 0.1667, 0.4409], ["N", 0.8333, 0.5, 0.4409], ["N", 0.0, 0.8333, 0.4409], ["N", 1.0, 0.3333, 0.4409], ["Ga", 0.1667, 0.6667, 0.402], ["Ga", 0.3333, 1.0, 0.402], ["Ga", 0.1667, 0.1667, 0.402], ["Ga", 0.3333, 0.5, 0.402], ["Ga", 0.5, 0.8333, 0.402], ["Ga", 0.5, 0.3333, 0.402], ["Ga", 0.6667, 0.6667, 0.402], ["Ga", 0.8333, 1.0, 0.402], ["Ga", 0.6667, 0.1667, 0.402], ["Ga", 0.8333, 0.5, 0.402], ["Ga", 0.0, 0.8333, 0.402], ["Ga", 1.0, 0.3333, 0.402], ["N", 0.0, 0.5, 0.3893], ["N", 0.1667, 0.8333, 0.3893], ["N", 0.0, 0.0, 0.3893], ["N", 0.1667, 0.3333, 0.3893], ["N", 0.3333, 0.6667, 0.3893], ["N", 0.3333, 0.1667, 0.3893], ["N", 0.5, 0.5, 0.3893], ["N", 0.6667, 0.8333, 0.3893], ["N", 0.5, 0.0, 0.3893], ["N", 0.6667, 0.3333, 0.3893], ["N", 0.8333, 0.6667, 0.3893], ["N", 0.8333, 0.1667, 0.3893], ["Ga", 0.0, 0.5, 0.3505], ["Ga", 0.1667, 0.8333, 0.3505], ["Ga", 0.0, 0.0, 0.3505], ["Ga", 0.1667, 0.3333, 0.3505], ["Ga", 0.3333, 0.6667, 0.3505], ["Ga", 0.3333, 0.1667, 0.3505], ["Ga", 0.5, 0.5, 0.3505], ["Ga", 0.6667, 0.8333, 0.3505], ["Ga", 0.5, 0.0, 0.3505], ["Ga", 0.6667, 0.3333, 0.3505], ["Ga", 0.8333, 0.6667, 0.3505], ["Ga", 0.8333, 0.1667, 0.3505], ["N", 0.1667, 0.6667, 0.3378], ["N", 0.3333, 1.0, 0.3378], ["N", 0.1667, 0.1667, 0.3378], ["N", 0.3333, 0.5, 0.3378], ["N", 0.5, 0.8333, 0.3378], ["N", 0.5, 0.3333, 0.3378], ["N", 0.6667, 0.6667, 0.3378], ["N", 0.8333, 1.0, 0.3378], ["N", 0.6667, 0.1667, 0.3378], ["N", 0.8333, 0.5, 0.3378], ["N", 0.0, 0.8333, 0.3378], ["N", 1.0, 0.3333, 0.3378], ["H", 0.3333, 1.0, 0.3176], ["H", 0.1667, 0.1667, 0.3176], ["H", 0.3333, 0.5, 0.3176], ["H", 0.5, 0.8333, 0.3176], ["H", 0.6667, 0.6667, 0.3176], ["H", 0.6667, 0.1667, 0.3176], ["H", 0.8333, 0.5, 0.3176], ["H", 0.0, 0.8333, 0.3176], ["H", 1.0, 0.3333, 0.3176], ["Ga", 0.0008, 0.4986, 0.0006], ["Ga", 0.1657, 0.8347, 0.0007], ["Ga", 0.0035, 0.0036, 0.001], ["Ga", 0.1668, 0.3336, 0.0016], ["Ga", 0.3331, 0.6714, 0.9977], ["Ga", 0.3338, 0.1704, 0.0031], ["Ga", 0.5, 0.5064, 0.0015], ["Ga", 0.6756, 0.8317, 0.9982], ["Ga", 0.4966, 0.9961, 0.9985], ["Ga", 0.6581, 0.3295, 0.9996], ["Ga", 0.8314, 0.6649, 1.0], ["Ga", 0.8341, 0.1693, 0.001], ["N", 0.1648, 0.6662, 0.0127], ["N", 0.3346, 0.0036, 0.0131], ["N", 0.1688, 0.1701, 0.0146], ["N", 0.3301, 0.5042, 0.0121], ["N", 0.5063, 0.8331, 0.011], ["N", 0.4995, 0.3387, 0.0134], ["N", 0.6685, 0.6673, 0.0138], ["N", 0.8361, 0.0038, 0.0122], ["N", 0.6634, 0.1647, 0.0115], ["N", 0.8301, 0.495, 0.0112], ["N", 0.9984, 0.8335, 0.0124], ["N", 0.0009, 0.3335, 0.0136], ["Ga", 0.1669, 0.6664, 0.0514], ["Ga", 0.3338, 0.0002, 0.0518], ["Ga", 0.1667, 0.1672, 0.0527], ["Ga", 0.3326, 0.5013, 0.0513], ["Ga", 0.5012, 0.8329, 0.0504], ["Ga", 0.5004, 0.3347, 0.0521], ["Ga", 0.6673, 0.6675, 0.0519], ["Ga", 0.8332, 1.0, 0.0513], ["Ga", 0.6655, 0.1658, 0.0511], ["Ga", 0.8328, 0.4994, 0.0511], ["Ga", 0.9998, 0.8332, 0.0514], ["Ga", 0.0003, 0.3334, 0.0521], ["N", 0.0, 0.5, 0.0642], ["N", 0.1667, 0.8333, 0.0642], ["N", 0.0, 0.0, 0.0642], ["N", 0.1667, 0.3333, 0.0642], ["N", 0.3333, 0.6667, 0.0642], ["N", 0.3333, 0.1667, 0.0642], ["N", 0.5, 0.5, 0.0642], ["N", 0.6667, 0.8333, 0.0642], ["N", 0.5, 0.0, 0.0642], ["N", 0.6667, 0.3333, 0.0642], ["N", 0.8333, 0.6667, 0.0642], ["N", 0.8333, 0.1667, 0.0642], ["Ga", 0.0, 0.5, 0.103], ["Ga", 0.1667, 0.8333, 0.103], ["Ga", 0.0, 0.0, 0.103], ["Ga", 0.1667, 0.3333, 0.103], ["Ga", 0.3333, 0.6667, 0.103], ["Ga", 0.3333, 0.1667, 0.103], ["Ga", 0.5, 0.5, 0.103], ["Ga", 0.6667, 0.8333, 0.103], ["Ga", 0.5, 0.0, 0.103], ["Ga", 0.6667, 0.3333, 0.103], ["Ga", 0.8333, 0.6667, 0.103], ["Ga", 0.8333, 0.1667, 0.103], ["N", 0.1667, 0.6667, 0.1157], ["N", 0.3333, 1.0, 0.1157], ["N", 0.1667, 0.1667, 0.1157], ["N", 0.3333, 0.5, 0.1157], ["N", 0.5, 0.8333, 0.1157], ["N", 0.5, 0.3333, 0.1157], ["N", 0.6667, 0.6667, 0.1157], ["N", 0.8333, 1.0, 0.1157], ["N", 0.6667, 0.1667, 0.1157], ["N", 0.8333, 0.5, 0.1157], ["N", 0.0, 0.8333, 0.1157], ["N", 1.0, 0.3333, 0.1157], ["Ga", 0.1667, 0.6667, 0.1546], ["Ga", 0.3333, 1.0, 0.1546], ["Ga", 0.1667, 0.1667, 0.1546], ["Ga", 0.3333, 0.5, 0.1546], ["Ga", 0.5, 0.8333, 0.1546], ["Ga", 0.5, 0.3333, 0.1546], ["Ga", 0.6667, 0.6667, 0.1546], ["Ga", 0.8333, 1.0, 0.1546], ["Ga", 0.6667, 0.1667, 0.1546], ["Ga", 0.8333, 0.5, 0.1546], ["Ga", 0.0, 0.8333, 0.1546], ["Ga", 1.0, 0.3333, 0.1546], ["N", 0.0, 0.5, 0.1673], ["N", 0.1667, 0.8333, 0.1673], ["N", 0.0, 0.0, 0.1673], ["N", 0.1667, 0.3333, 0.1673], ["N", 0.3333, 0.6667, 0.1673], ["N", 0.3333, 0.1667, 0.1673], ["N", 0.5, 0.5, 0.1673], ["N", 0.6667, 0.8333, 0.1673], ["N", 0.5, 0.0, 0.1673], ["N", 0.6667, 0.3333, 0.1673], ["N", 0.8333, 0.6667, 0.1673], ["N", 0.8333, 0.1667, 0.1673], ["Ga", 0.0, 0.5, 0.2061], ["Ga", 0.1667, 0.8333, 0.2061], ["Ga", 0.0, 0.0, 0.2061], ["Ga", 0.1667, 0.3333, 0.2061], ["Ga", 0.3333, 0.6667, 0.2061], ["Ga", 0.3333, 0.1667, 0.2061], ["Ga", 0.5, 0.5, 0.2061], ["Ga", 0.6667, 0.8333, 0.2061], ["Ga", 0.5, 0.0, 0.2061], ["Ga", 0.6667, 0.3333, 0.2061], ["Ga", 0.8333, 0.6667, 0.2061], ["Ga", 0.8333, 0.1667, 0.2061], ["N", 0.1667, 0.6667, 0.2188], ["N", 0.3333, 1.0, 0.2188], ["N", 0.1667, 0.1667, 0.2188], ["N", 0.3333, 0.5, 0.2188], ["N", 0.5, 0.8333, 0.2188], ["N", 0.5, 0.3333, 0.2188], ["N", 0.6667, 0.6667, 0.2188], ["N", 0.8333, 1.0, 0.2188], ["N", 0.6667, 0.1667, 0.2188], ["N", 0.8333, 0.5, 0.2188], ["N", 0.0, 0.8333, 0.2188], ["N", 1.0, 0.3333, 0.2188], ["H", 0.3333, 1.0, 0.239], ["H", 0.1667, 0.1667, 0.239], ["H", 0.3333, 0.5, 0.239], ["H", 0.5, 0.8333, 0.239], ["H", 0.6667, 0.6667, 0.239], ["H", 0.6667, 0.1667, 0.239], ["H", 0.8333, 0.5, 0.239], ["H", 0.0, 0.8333, 0.239], ["H", 1.0, 0.3333, 0.239], ["O", 0.5179, 0.1525, 0.8399], ["O", 0.9872, 0.5048, 0.5927], ["P", 0.4589, 0.6945, 0.7895], ["O", 0.8096, 0.869, 0.6929], ["O", 0.5208, 0.187, 0.7763], ["O", 0.0668, 0.6899, 0.6277], ["P", 0.4153, 0.0849, 0.7543], ["O", 0.8134, 0.6504, 0.9639], ["O", 0.705, 0.8716, 0.5933], ["O", 0.829, 0.1287, 0.6813], ["P", 0.8764, 0.7749, 0.6903], ["O", 0.6993, 0.4075, 0.798], ["O", 0.6597, 0.6609, 0.9285], ["O", 0.4962, 0.5485, 0.9666], ["P", 0.8422, 0.0022, 0.6036], ["P", 0.8066, 0.1913, 0.8244], ["La", 0.6774, 0.6174, 0.809], ["P", 0.5669, 0.1593, 0.6113], ["O", 0.9168, 0.8405, 0.9284], ["O", 0.2727, 0.1203, 0.5902], ["O", 0.199, 0.366, 0.5927], ["O", 0.5195, 0.4024, 0.9316], ["O", 0.363, 0.3872, 0.7251], ["O", 0.7303, 0.0301, 0.834], ["O", 0.329, 0.492, 0.6335], ["O", 0.029, 0.8736, 0.6832], ["P", 0.9353, 0.5859, 0.6099], ["O", 0.4877, 0.0277, 0.6834], ["P", 0.9533, 0.3281, 0.9482], ["O", 0.8627, 0.3128, 0.7154], ["O", 0.717, 0.1851, 0.7993], ["O", 0.8948, 0.3778, 0.6694], ["O", 0.0736, 0.0434, 0.9666], ["O", 0.5845, 0.2777, 0.9648], ["P", 0.2177, 0.8153, 0.6203], ["O", 0.5004, 0.8273, 0.7723], ["O", 0.3152, 0.7039, 0.9623], ["O", 0.5233, 0.4592, 0.6509], ["O", 0.6546, 0.1592, 0.6336], ["O", 0.0282, 0.8638, 0.8678], ["O", 0.5396, 0.7006, 0.6529], ["P", 0.4058, 0.5382, 0.713], ["O", 0.5217, 0.715, 0.8172], ["O", 0.1889, 0.8423, 0.9649], ["P", 0.3337, 0.4944, 0.6027], ["P", 0.5067, 0.5428, 0.9361], ["O", 0.513, 0.0734, 0.7332], ["O", 0.8433, 0.1375, 0.7499], ["O", 0.0184, 0.4072, 0.7556], ["O", 0.8541, 0.1981, 0.9639], ["P", 0.1698, 0.179, 0.9521], ["O", 0.9462, 0.9059, 0.7456], ["O", 0.2994, 0.6101, 0.7894], ["O", 0.3402, 0.6293, 0.5927], ["P", 0.4616, 0.9523, 0.7097], ["O", 0.9271, 0.1656, 0.811], ["O", 0.3158, 0.8449, 0.7167], ["O", 0.1966, 0.9453, 0.6271], ["P", 0.9155, 0.7565, 0.7477], ["O", 0.9382, 0.7636, 0.8211], ["O", 0.904, 0.6805, 0.5917], ["O", 0.3326, 0.1549, 0.8691], ["O", 0.5072, 0.0284, 0.5935], ["P", 0.3155, 0.8375, 0.9516], ["O", 0.4534, 0.9642, 0.9631], ["La", 0.7027, 0.4165, 0.6689], ["P", 0.8444, 0.0023, 0.8188], ["O", 0.262, 0.1731, 0.6966], ["O", 0.8444, 0.1349, 0.5922], ["O", 0.3324, 0.8185, 0.6352], ["O", 0.3954, 0.5382, 0.9204], ["O", 0.8022, 0.6538, 0.6713], ["O", 0.7898, 0.9004, 0.797], ["O", 0.3071, 0.9565, 0.7665], ["P", 0.6791, 0.2847, 0.7833], ["O", 0.2985, 0.8453, 0.9225], ["O", 0.9348, 0.98, 0.8393], ["O", 0.5302, 0.6233, 0.7741], ["O", 0.2179, 0.1721, 0.6368], ["O", 0.7829, 0.6759, 0.7643], ["O", 0.0275, 0.7227, 0.7545], ["P", 0.3822, 0.2636, 0.7141], ["O", 0.4259, 0.1452, 0.9252], ["O", 0.5587, 0.6344, 0.7154], ["O", 0.765, 0.7338, 0.8553], ["O", 0.0666, 0.31, 0.6906], ["La", 0.6965, 0.8467, 0.7451], ["O", 0.3669, 0.4996, 0.6817], ["P", 0.887, 0.287, 0.7457], ["O", 0.362, 0.1798, 0.7416], ["La", 0.0432, 0.0899, 0.6749], ["O", 0.4635, 0.489, 0.5929], ["O", 0.4377, 0.1603, 0.6266], ["O", 0.176, 0.1671, 0.9233], ["La", 0.6281, 0.9426, 0.6623], ["O", 0.8464, 0.0038, 0.6334], ["P", 0.4565, 0.5456, 0.6554], ["P", 0.7975, 0.7574, 0.9458], ["O", 0.333, 0.2222, 0.9644], ["O", 0.7589, 0.3128, 0.757], ["O", 0.5689, 0.9024, 0.7109], ["P", 0.914, 0.8187, 0.8464], ["O", 0.4893, 0.3733, 0.8415], ["O", 0.9699, 0.9965, 0.5921], ["O", 0.7552, 0.8431, 0.9649], ["O", 0.8644, 0.6944, 0.7176], ["La", 0.2154, 0.6833, 0.7541], ["P", 0.474, 0.2585, 0.9444], ["P", 0.9202, 0.286, 0.6878], ["O", 0.3067, 0.578, 0.7242], ["La", 0.1933, 0.9744, 0.898], ["O", 0.9767, 0.3247, 0.9203], ["P", 0.4511, 0.2301, 0.8493], ["P", 0.2785, 0.1062, 0.6202], ["O", 0.1514, 0.2996, 0.9639], ["O", 0.0012, 0.4621, 0.9638], ["O", 0.6285, 0.2895, 0.5932], ["O", 0.8175, 0.4957, 0.6273], ["O", 0.847, 0.3047, 0.8429], ["O", 0.2263, 0.8156, 0.5898], ["O", 0.5269, 0.3176, 0.7037]]}, "definitions": "The barrier for holes is the channel's valence edge less the insulator's, and that for electrons is the insulator's conduction edge less the channel's. By our own rule, the glass's valence edge passes over one filled level for every 20 anions, which in oxides usually puts it 0.2 to 0.7 eV under the highest, and with nitrogen can put it further. Its conduction edge passes over up to as many empty levels that are spread over fewer than ten atoms.", "run_times": ["r²SCAN and HSE06 on the channel's crystal (4 atoms): 11 s on 16 vCPUs (Intel Xeon).", "melt, quench and vibrations of the glass with PET-MAD, 6 runs (99 atoms): 812 to 2,364 s each on 4 vCPUs (AMD EPYC, Intel Xeon).", "r²SCAN relaxation of the glass in the DFT code, 6 runs (99 atoms): 220 to 445 s each on 16 vCPUs (AMD EPYC).", "levels of the glass in the DFT code, once with HSE06 and twice with dielectric-dependent PBE0, 6 runs (99 atoms): 234 to 857 s each on 16 vCPUs (AMD EPYC, Intel Xeon).", "melt and quench of the insulator on the channel with PET-MAD, 10 runs (289 atoms): 645 to 1,765 s each on 16 vCPUs (AMD EPYC, Intel Xeon).", "r²SCAN relaxation of the stack in the DFT code, 10 runs (379 atoms): 532 to 1,893 s each on 16 vCPUs (AMD EPYC, Intel Xeon)."]}